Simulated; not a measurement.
{"formula": "BaAg5", "space_group": "P6/mmm", "property": "electron–phonon coupling and superconductivity", "method": {"name": "Harmonic phonons and their coupling to the electrons by linear response in r²SCAN, without spin–orbit coupling, and then the isotropic Eliashberg equations, with an assumed μ* of 0.13, the conventional value (arXiv:cond-mat/9604124), which we take at the phonons' root mean square energy", "program": "dft", "known_error": "In our tests on 39 superconductors it gave 0.3 to 5.5 times the measured transition temperature, and typically 1.3 times, on 20 its λ was typically 1.5 times the value inferred from experiment, and a few metals that hardly superconduct, or don't, got transitions of up to 12 K."}, "notes": ["The mesh of phonons stands for a supercell 12 Å wide. The electrons' smearing of 0.4 eV, with which the phonons were calculated, can hide a weak charge-density wave. For the sums over the Fermi surface, the phonons and their coupling were interpolated onto a much denser mesh.", "Our own script gets the gap at 0 K, which is Δ and not 2Δ, from the isotropic transition by Mitrović's fit, the coherence length from that gap, and the penetration depth from λ and the plasma energy, as means over directions for a crystal without defects."], "caution": "Some of these results are doubtful; see the notes after them.", "structure": {"cell": {"a": 5.851, "c": 4.589}, "sites": [["Ba", "1a", 0, 0, 0], ["Ag", "2c", "1/3", "2/3", 0], ["Ag", "3g", 0.5, 0, 0.5]], "relaxed_in": "r²SCAN", "starting_structure": "a measured one from the Crystallography Open Database"}, "values": {"electron_phonon_coupling_lambda": 0.53, "lambda_by_the_element_that_moves": {"Ba": 0.11, "Ag": 0.43}, "three_lowest_branches_share_of_lambda_percent": 35, "most_strongly_coupled_share_of_the_zone_that_gives_half_of_lambda_percent": 31, "superconducting_temperature_K": 0.75, "superconducting_temperature_at_other_mu_star_K": {"0.10": 1.2, "0.16": 0.41}, "superconducting_temperature_anisotropic_K": 0.92, "superconducting_temperature_by_mcmillans_formula_K": 0.88, "superconducting_temperature_by_allen_and_dynes_formula_K": 0.9, "superconducting_gap_meV": 0.11, "london_penetration_depth_nm": 47, "coherence_length_nm": 720, "sommerfeld_coefficient_with_phonon_enhancement_mJ_per_K2_per_mol_of_formula_units": 14, "states_of_both_spins_at_fermi_level_per_eV_per_atom": 0.65, "plasma_energy_eV": 5.2, "root_mean_square_fermi_speed_1e6_m_per_s": 0.6, "coupling_weighted_logarithmic_mean_phonon_energy_meV": 7.6, "coupling_weighted_root_mean_square_phonon_energy_meV": 9.8, "lambda_times_mean_square_phonon_energy_meV2": 51, "phonon_energy_below_which_half_of_lambda_lies_meV": 8.0, "highest_phonon_energy_meV": 22}, "ground_state": {"method": "r²SCAN", "program": "dft", "energy_above_hull_meV_per_atom": 0, "magnetic_order": "none"}, "notes_on_the_results": {"notes": ["The density of states is averaged over much less than 0.1 eV, and a mean over that range differs from it.", "The anisotropic transition temperature is from equations that let the gap vary over the Fermi surface, and follow the density of states away from the Fermi level. At a quarter of that temperature, the middle 90% of the states at the Fermi level have gaps of 0.111 to 0.169 meV, a spread of 42% of their mean. With a transition under 1 K, that spread is unsure, and isn't among the values.", "With an eighth of the points on the mesh for the Fermi surface, λ comes out within 1%, and the transition within 0.1 K. The density of states on the mesh for the Fermi surface is 6% above the converged one, so λ is probably about as much too high. The figure that is given for the states at the Fermi level is the converged one, and not the mesh's. There were 2 runs, in which the phonons' mesh, the k-points and the Fermi surface's mesh stood for supercells of the following widths. At 12, 35 and 94 Å, the Fermi surface wasn't well resolved, and λ was 0.53. The run at 12, 35 and 141 Å gave this result. The phonons' own mesh wasn't refined. At q = (0, 0, 0.5) and q = (0.5, 0, 0.5) in the reciprocal axes of the cell that is given, where a distortion would double the primitive cell, the phonons are merely interpolated, so an instability there could be missed.", "The Fermi level lies on a narrow peak, where the density of states is 46% above its mean over about 0.2 eV either way. The smeared phonons don't feel that peak, and scattering would wash it out, so λ may be too high."]}, "run_times": {"this_property": ["r²SCAN single point, 2 runs (6 atoms): 5 s (80 k-points) and 12 s (891 k-points) on 4 vCPUs (AMD EPYC).", "r²SCAN relaxation (6 atoms, 392 k-points, 6 steps): 15 s on 4 vCPUs (AMD EPYC).", "r²SCAN DFPT electron–phonon coupling with its ground state, Boltzmann resistivity and Eliashberg equations, 2 runs (6 atoms, 324 k-points, 12-point q-mesh): 6.5 min (6,144-point fine k- and q-mesh) and 8.1 min (20,736-point fine k- and q-mesh) on 60 vCPUs (Intel Xeon).", "Together these used 15 vCPU-hours."]}}